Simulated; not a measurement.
{"formula": "LaPdPtGa", "space_group": "P-6m2", "property": "optical response and colour of a metal", "method": {"name": "r²SCAN", "program": "dft", "known_error": "In our tests on 21 metals, its reflectance near 633 nm missed the measured one by 4 percentage points in the median, but by 19 to 28 in copper, TiN and AuAl₂, and in an earlier test by 38 in VN."}, "notes": ["The spectrum is that of independent particles, without local fields or spin–orbit coupling. The free electrons' damping isn't calculated, but taken as 0.1 eV. The transitions between bands are smeared by 0.1 eV, and their lifetimes, which would smooth peaks and dips, are left out.", "A reflectance is a flat surface's at normal incidence, and the colour is that of its mirror reflection in daylight. They and ε are means over polarisations. The film is free-standing and has that mean ε, and the sunlight is AM1.5G. The sphere is far smaller than the wavelength, and a value for a range is a mean over photon energy. The dip is the lowest clear local minimum from 390 to 750 nm, and its place is only rough.", "r²SCAN misplaces the f levels of La, so the transitions from or to them are unreliable.", "The lowest plasmon is taken as the first energy at which ε₁ rises through zero with an ε₂ under 2, or under 5 if that zero is sharp. The strongest peak of energy loss can lie far higher. Over 8 eV ε₁ often grazes zero, so the plasmon can be many eV wide, and another zero could have counted. Its energy hasn't been tested against measurement."], "values": {"unscreened_plasma_energy_of_free_electrons_eV": 4.64, "least_unscreened_plasma_energy_over_polarisations_eV": 3.54, "polarisation_of_plasmon_and_onset": "across c", "lowest_plasmon_eV": 12.18, "interband_onset_eV": null, "reflectance_percent": {"450 nm": 41, "550 nm": 40, "633 nm": 50, "650 nm": 54}, "permittivity_at_633_nm": {"ε1": -2.9, "ε2": 8.1}, "dip_in_reflectance": {"wavelength_nm": 480, "reflectance_percent": 38}, "interband_ε2": {"0.5 eV": 92, "0.75 eV": 45, "1 eV": 35, "1.25 eV": 20, "1.5 eV": 11, "2 eV": 7.7, "3 eV": 11, "5 eV": 7.8}, "plasmonic_quality_−ε1/ε2_at_633_nm": 0.35, "colour_CIELAB": {"L*": 70, "a*": 6, "b*": 0, "C*": 6}, "sunlight_absorbed_by_an_opaque_piece_percent": 40, "daylight_through_a_10_nm_film_percent": 43, "width_of_hyperbolic_range_eV": 0.0, "absorption_of_a_small_sphere_in_water_um2_per_um3": {"400 to 700 nm": 21, "700 to 1350 nm": 6.1}, "mean_interband_ε2_from_800_to_2500_nm": 36}, "structure": {"cell": {"a": 4.411, "c": 9.797}, "sites": [["La", "1a", 0, 0, 0], ["La", "1d", "1/3", "2/3", 0.5], ["Pd", "2g", 0, 0, 0.3247], ["Pt", "2h", "1/3", "2/3", 0.1902], ["Ga", "2i", "2/3", "1/3", 0.2446]], "relaxed_in": "r²SCAN", "starting_structure": "a calculated one from the Open Quantum Materials Database"}, "ground_state": {"method": "r²SCAN", "program": "dft", "energy_above_hull_meV_per_atom": 37, "magnetic_order": "none"}, "notes_on_the_results": {"notes": ["The free electrons' plasma energy is 4.64 eV (5.1 across c and 3.5 along c). The plasmon is given for light polarised across c, where the crystal conducts best. That polarisation's ε₁ first rises through zero at 2.27 eV, but with an ε₂ of 9.7 that is too damped to count as a plasmon. The lowest zero that is sharp, or has little loss, is the plasmon at 12.18 eV. By axis, the lowest plasmons are: none under 8 eV (a zero at 2.27 eV is too damped) across c and 7.77 eV (a zero at 1.61 eV is too damped) along c.", "Up to 8 eV, the mean ε₂ of the transitions between bands has a local peak of 12 at 3.5 eV. For light polarised across c, the ε₂ of the transitions between bands is already over 1 at 0.3 eV, the lowest energy that is looked at, so no onset is given. A clear window, in which it stays under 1 just above the plasmon, is looked for only where the plasmon lies under 5 eV.", "At 633 nm, by axis, ε is −4.5 + 7.3i across c and 0.50 + 9.7i along c. Depending on the polarisation, it reflects 54% across c and 41% along c, a contrast of 14 points by the unrounded values.", "Between 0.5 and 5 eV, a small sphere of it in water absorbs with its most prominent peak at 2.00 eV, where its cross-section for each volume is 26 μm² per μm³ and ε is −3.5 + 7.4i for the polarisation that absorbs most. By 5 eV that cross-section has risen further, to 62. The sphere's plasmon needs ε₁ near −3.5 and a small ε₂.", "From 2.82 eV to 3.75 eV, ε₁ is negative for one polarisation and positive for another, and that is the widest of several such stretches. But to count as hyperbolic it has to be larger in size than ε₂ in both, and no such range is 0.05 eV wide. Within that stretch it comes nearest at 3.55 eV, where ε is −1.2 + 11i across c and 1.8 + 15i along c."]}, "run_times": {"this_property": ["r²SCAN single point with independent-particle optics (8 atoms, 500 k-points, 153 bands, k·p interpolation between the k-points): 1.8 min on 4 vCPUs (AMD EPYC)."]}}